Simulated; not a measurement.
{"formula": "Nb6FeCo", "space_group": "Pm-3", "property": "Bader charges", "method": {"name": "r²SCAN, with Bader's analysis of the density", "program": "our DFT code", "known_error": "In our tests on over 100 crystals, our DFT code's and VASP's mean charges of an element differed by 0.01 e in the median, and by about 0.3 e at most, in perchlorates, where our DFT code's match a calculation with all the electrons."}, "notes": ["A Bader charge is not an oxidation state: in a salt it's usually smaller, and in an alloy it also counts how the atoms share the space.", "Our own script averages the atoms' charges, and gives any maximum of the density on a bond between two like atoms of a non-metal or metalloid to those atoms.", "Electrons between the atoms, as in an electride, count as an atom's unless the density has a maximum there.", "The remaining notes are on the crystal's structure and ground state.", "r²SCAN puts the magnetic metals Cr, Fe and Co too low in energy beside many of their compounds, so one that has been made can seem unstable, most of all where that element is among its competing phases.", "r²SCAN can give a metal moments that are too large, or that the real one lacks, and can choose the wrong order."], "values": {"mean_charges_e": {"Nb": 0.36, "Fe": -0.94, "Co": -1.2}, "mean_basin_volumes_Å3": {"Nb": 16.4, "Co": 16.9, "Fe": 16.4}}, "structure": {"cell": {"a": 5.087}, "sites": [["Nb", "6f", 0.25, 0, 0.5], ["Co", "1a", 0, 0, 0], ["Fe", "1b", 0.5, 0.5, 0.5]], "relaxed_in": "r²SCAN", "starting_structure": "a guess, made by putting other elements into a structure that a learned potential had relaxed, and scaling its cell"}, "ground_state": {"method": "r²SCAN", "program": "our DFT code", "energy_above_hull_meV_per_atom": 64, "magnetic_order": "antiferromagnetic"}, "run_times": {"this_property": ["Our DFT code, r²SCAN single point with Bader charges (16 atoms, 432 k-points, spin-polarised): 43 s on 16 vCPUs (AMD EPYC)."]}}